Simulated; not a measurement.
{"formula": "Tb2O2S", "space_group": "P-3m1", "property": "elastic stiffness", "method": {"name": "r²SCAN, from the stresses under strains of about 1% with the atoms relaxed, at 0 K", "program": "our DFT code", "known_error": "In our tests of r²SCAN on semiconductors and insulators without moments, the bulk modulus was typically 6% from the measured one (167 crystals), and the shear modulus 4%, mostly too high (57)."}, "notes": ["The constants are the independent ones, in Voigt's notation, with x along a and y in the plane of a and b.", "The first three moduli are a polycrystal's, as Hill's means of Reuss's and Voigt's bounds, and they give the sound speeds and the Debye temperature. The hydrostatic bulk modulus is a single crystal's, in the limit of zero pressure. The minimum conductivity is Cahill's estimate of what vibrations alone would carry in the same solid fully disordered, at high temperature, and isn't the crystal's.", "An elastically stable crystal can still have unstable vibrations.", "With 4f held in the core, any softening from those electrons' order or their response to a strain is left out. In our tests on 19 such crystals of trivalent lanthanides, eight of them elements, the bulk modulus was typically 4% from the measured one.", "The remaining notes are on the crystal's structure and ground state.", "Tb is calculated as trivalent, with its 4f electrons held in the core, so their moment and levels are left out. Its PAW file is pslibrary's, regenerated with an added f projector that was set by agreement with VASP.", "Tb's filled 4f level can really lie above the anions' bands, and narrow the gap greatly.", "The gap in r²SCAN is usually too narrow, unless a real 4f level lies inside it."], "values": {"bulk_modulus_GPa": 130, "shear_modulus_GPa": 70.8, "young_modulus_GPa": 180, "poisson_ratio": 0.27, "elastically_stable": true, "elastic_constants_GPa": {"C11": 219, "C12": 95.9, "C13": 81.5, "C33": 212, "C44": 82.9, "C14": 3.7}, "density_g_per_cm3": 7.61, "hydrostatic_bulk_modulus_GPa": 129, "bulk_modulus_bounds_GPa": [129, 130], "shear_modulus_bounds_GPa": [70.1, 71.5], "universal_anisotropy_index": 0.11, "bulk_over_shear_modulus": 1.83, "young_moduli_along_x_y_z_GPa": [165, 165, 170], "linear_compressibilities_along_x_y_z_per_TPa": [2.44, 2.44, 2.83], "longitudinal_sound_speed_km_per_s": 5.42, "transverse_sound_speed_km_per_s": 3.05, "mean_sound_speed_km_per_s": 3.39, "debye_temperature_K": 396, "minimum_lattice_thermal_conductivity_W_per_m_K": 0.98}, "measured": ["Measured: density 7.66 g/cm³ (hexagonal).", "Measured: density 7.56 g/cm³ (X-ray)."], "structure": {"cell": {"a": 3.812, "c": 6.618}, "sites": [["Tb", "2d", "1/3", "2/3", 0.2827], ["O", "2d", "1/3", "2/3", 0.6289], ["S", "1a", 0, 0, 0]], "relaxed_in": "r²SCAN", "starting_structure": "a calculated one from the Materials Project"}, "ground_state": {"method": "r²SCAN", "program": "our DFT code", "energy_above_hull_meV_per_atom": 0, "magnetic_order_without_4f_moments": "none"}, "run_times": {"this_property": ["Our DFT code, r²SCAN relaxation in a fixed cell for the elastic constants, 4 runs (5 atoms, 243 k-points, 4 steps): 17 to 19 s each on 4 vCPUs (AMD EPYC), summing to 70 s."]}}